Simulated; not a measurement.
{"step": "NH2* → NH* + H*", "face": "Pt(111)", "about": "Part of a network of reactions for the thermal atomic layer deposition of Pt on itself. The slab was cut from the crystal at rev-vdW-DF2's lattice (a = 3.954 Å), and is 6.8 Å thick, with its lowest 50% of atoms held. In rev-vdW-DF2's tests of this slab with Cl, CO and an adatom, a finer k-mesh than the energies' moved an energy of adsorption by up to 0.02 eV (1.5%), a wider cell (where the site was the same) by 0.03 eV (1.7%), and more held layers by 0.04 eV (2.7%), where the percentages are of those energies' mean size.", "method": "Plane-wave PAW DFT in our DFT code. rev-vdW-DF2 made the structures and vibrations, from starts that learned potentials proposed, and r²SCAN+rVV10, optB88-vdW and RPBE are single points on those structures. optB88-vdW is close kin to rev-vdW-DF2, so their agreement shows little, and RPBE has no dispersion, so it binds large fragments too weakly. A star marks what is adsorbed. Each fragment is alone in its cell on a clean face, where a film that grows is crowded and rough. Energies are electronic, with no zero-point energy unless they say so. The slab is Pt76, with its lowest 38 atoms held, in a cell of 1.29 nm² by 22.5 Å, with a dipole correction. Its k-mesh is 2×2 shifted for structures and 3×3 shifted for energies, which are extrapolated from a Gaussian smearing of 0.2 eV. Each energy had a search for lower electronic states. rev-vdW-DF2's also tested for a magnet, and the other methods have spin only where it found one. Wavenumbers are with the slab held still, so by the reduced mass the stretch of a bond to one of its atoms is too low, by up to about half where that atom is much the lighter. Reactants and products are each at their lowest found, and apart, from runs that aren't among those timed here. Atoms count as bonded within 1.22 times the sum of their covalent radii plus 0.1 Å, and hollows of different stacking aren't told apart.", "search": "The learned potential PET-MAD began 18 scans and 40 guesses with the bonds half made, and refined the lowest, which it also tried at 24 other places. Another learned potential climbed from 32 copies of the lowest tops. DFT tried 2 of the lowest paths, and a lower one may exist. Moves between sites and conformers are taken to be faster than the step. One calculator jumped between all these structures, which is the likely cause of any warning on its trajectory's energy.", "known_errors": ["Against 15 barriers of small molecules on Ru, Rh, Ir and NiAl, derived from measurements (three are those of functionals that match molecular beams, one of them RPBE), the mean absolute error was 0.41 eV (46% of the mean size) in rev-vdW-DF2, 0.50 (55%) in r²SCAN+rVV10, 0.35 (39%) in optB88-vdW and 0.16 (18%) in RPBE. On average rev-vdW-DF2 put the 7 from the gas 0.56 eV (77%) too low, the 5 splittings on the surface 0.29 eV (31%) too low and the 3 recombinations 0.28 eV (22%) too high. In rev-vdW-DF2, 29 differences between them of over 0.2 eV (0.87 on average) were 58% off, and 86% had the right sign. So rev-vdW-DF2 missed our pass mark (0.2 eV and 25%, with differences under 50% off and 85% right in sign). RPBE met it. Trends between faces are barely tested. No measured case had a halogen, a precursor or a large ligand, or was on Mo or a silicide.", "A random 162 steps were searched again on PET-MAD alone, about three times as hard and from another seed. In rev-vdW-DF2 its top was over 0.1 eV lower (about 14% of a typical barrier) in 24, and that much higher in 11. Only 10 of the lower ones were converged saddles that lead to the products, and those were at most 0.5 eV lower.", "As a test of the program alone, VASP made r²SCAN+rVV10 single points on the same structures for 1099 steps of smaller fragments without spin. Its barriers differed from our DFT code's by a mean 0.004 eV (0.6% of their mean size), and by at most 0.03."], "outcome": "The top is a saddle that was converged on DFT's forces, with a negative curvature along its mode. DFT relaxations from its two sides gave the structures before and after it. Those could stop at 0.05 eV/Å, so either may be a shelf and no true minimum.", "top_above_the_reactants_eV": {"rev-vdW-DF2": 1.15, "r²SCAN+rVV10": 1.11, "optB88-vdW": 1.23, "RPBE": 1.28, "range": "0.17 eV, 14% of their mean size (0.12 eV without RPBE)"}, "reaction_energy_eV": {"rev-vdW-DF2": -0.1, "r²SCAN+rVV10": -0.23, "optB88-vdW": -0.01, "RPBE": 0.03, "range": "0.26 eV, of values near zero (0.22 eV without RPBE)", "signs": "too near zero to tell"}, "rates": {"about": "By transition-state theory, at kT/h over the highest in free energy of the top and the two sides, with no tunnelling, diffusion or count of equivalent paths. Where two fragments meet, a constant is per site, and is to be multiplied by both coverages. The adsorbate's atoms vibrate harmonically on a rigid slab, with imaginary modes and those under 50 cm⁻¹ raised to that, which understates the entropy of what is loosely bound.", "°C": [200, 300, 400], "forward": {"rev-vdW-DF2_zero_point_change_to_the_top_eV": -0.19, "rev-vdW-DF2_prefactor_over_the_top_at_300_°C_per_s": "1.0e+13", "log10_rate_constant_per_s": {"rev-vdW-DF2": [2.6, 4.5, 5.8], "r²SCAN+rVV10": [3.1, 4.9, 6.1], "optB88-vdW": [1.9, 3.9, 5.3], "RPBE": [1.2, 3.4, 4.9], "range": [1.9, 1.5, 1.2], "range_without_RPBE": [1.2, 1.0, 0.8]}}, "backward": {"rev-vdW-DF2_zero_point_change_to_the_top_eV": -0.01, "rev-vdW-DF2_prefactor_over_the_top_at_300_°C_per_s": "1.5e+13", "log10_rate_constant_per_s": {"rev-vdW-DF2": [-0.2, 2.2, 3.9], "r²SCAN+rVV10": [-1.1, 1.4, 3.2], "optB88-vdW": [0.0, 2.3, 4.0], "RPBE": [-0.2, 2.2, 3.9], "range": [1.1, 0.9, 0.8], "range_without_RPBE": [1.1, 0.9, 0.8]}}}, "in_rev-vdW-DF2": {"apart": {"NH2*": "N to 2 Pt", "H*": "H to 3 Pt", "NH*": "N to 3 Pt"}, "along_the_path": {"before": {"eV_against_the_top_on_the_structures_mesh": -1.14, "parting_N1–H2_Å": 1.02, "bonded": "N to 2 Pt"}, "top": {"eV_against_the_top_on_the_structures_mesh": 0.0, "parting_N1–H2_Å": 1.42, "bonded": "N to 3 Pt; H to 1 Pt"}, "after": {"eV_against_the_top_on_the_structures_mesh": -1.03, "parting_N1–H2_Å": 2.57, "bonded": "N to 3 Pt; H to 1 Pt"}}, "at_the_top": {"bonds_to_the_slab_Å": {"N1–Pt(s)": [2.04, 2.04, 2.23], "H2–Pt(s)": [1.66]}, "own_bonds_Å": {"N1–H3": 1.03}, "bader_charge_e": -0.26, "bader_charges_e": {"N1": -0.84, "H2": 0.17, "H3": 0.42}, "work_function_eV": {"clean": 5.95, "with_it": 5.51}, "d_band_centre_of_the_bonded_atoms_when_clean_eV": -2.18, "largest_move_of_a_slab_atom_Å": 0.2, "wavenumbers_cm-1": "1117i 327 334 477 484 731 994 1873 3324", "structure_Å": "N1 0.00 0.00 1.21; H2 -0.81 1.09 1.63; H3 0.17 -0.24 2.20; Pt(s) 1.66 0.32 0.07; Pt(s) -0.78 -1.49 0.07; Pt(s) -1.15 1.54 0.08"}}, "run_times": ["a search for a fragment's poses with the learned potential PET-MAD (79 atoms): 113 s on 16 vCPUs (AMD EPYC).", "a search for a step's saddles with the learned potential PET-MAD (79 atoms): 792 s on 16 vCPUs (AMD EPYC).", "rev-vdW-DF2 search for a saddle and its ends in our DFT code, with the learned potential PET-MAD choosing the steps (79 atoms): 1,212 s on 16 vCPUs (Intel Xeon).", "rev-vdW-DF2 relaxation of a slab in our DFT code (76 atoms): 85 s on 16 vCPUs (Intel Xeon).", "rev-vdW-DF2 single point on a slab in our DFT code, with a search for lower electronic states, 3 runs (76 to 79 atoms): 46 to 791 s each on 16 vCPUs (AMD EPYC, Intel Xeon).", "r²SCAN+rVV10 single point on a slab in our DFT code, with a search for lower electronic states, 2 runs (76 to 79 atoms): 208 to 262 s each on 16 vCPUs (AMD EPYC).", "optB88-vdW single point on a slab in our DFT code, with a search for lower electronic states, 2 runs (76 to 79 atoms): 71 to 192 s each on 16 vCPUs (AMD EPYC, Intel Xeon).", "RPBE single point on a slab in our DFT code, with a search for lower electronic states, 2 runs (76 to 79 atoms): 40 to 78 s each on 16 vCPUs (AMD EPYC).", "searches for saddles and their ends with a learned potential, and not DFT (79 atoms): 14 s on one shared H100.", "rev-vdW-DF2 force constants of an adsorbate by finite differences in our DFT code (79 atoms): 396 s on 16 vCPUs (AMD EPYC)."]}